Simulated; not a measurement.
{"formula": "Sr2Sc2O5", "space_group": "P4/mmm", "property": "infrared spectrum", "method": {"name": "r²SCAN, from the harmonic vibrations at Γ and the Born charges", "program": "dft", "known_error": "In our tests of r²SCAN on 200 measured infrared and Raman lines of 41 crystals, half of the frequencies were within 1.6% and nine in ten within 7%, soft ones worst, but no intensity was compared with a measurement."}, "notes": ["By symmetry, the optical modes are 2A1g + B1g + 3Eg, seen in Raman spectra alone; 4A2u + 5Eu, seen in infrared spectra alone; and B2u, seen in neither.", "Only a few kinds of bond are examined in naming a mode's motion, so it may also stretch others.", "The lines are at their harmonic, transverse frequencies, and a negative one is imaginary. Stability away from Γ wasn't calculated. Intensities are areas, averaged over directions and for a mole of the formula as it's written. A relative one has the largest as 100, and is null where symmetry forbids the line. Brackets give the direction of the field that is absorbed. Only the main shares of the kinetic energy are given.", "The remaining notes are on the crystal's structure and ground state.", "The gap in r²SCAN is typically 20 to 30% too narrow, by our tests."], "caution": "Some of these results are doubtful; see the notes after them.", "structure": {"cell": {"a": 4.071, "c": 7.832}, "sites": [["Sr", "1a", 0, 0, 0], ["Sr", "1b", 0, 0, 0.5], ["Sc", "2h", 0.5, 0.5, 0.2496], ["O", "1c", 0.5, 0.5, 0], ["O", "4i", 0, 0.5, 0.2913]], "relaxed_in": "r²SCAN", "starting_structure": "a calculated one from the Alexandria database"}, "values": {"infrared_active_lines": 9, "strongest_line_cm-1": null, "as_calculated_for_the_unstable_structure": {"strongest_line_cm-1": 304, "its_intensity_km_per_mol": 2959, "total_intensity_km_per_mol": 8552, "highest_polar_longitudinal_frequency_cm-1": 843, "lines": [{"frequency_cm-1": -30, "symmetry": "A2u (∥ c)", "relative_intensity": 14, "raman_active": false, "kinetic_energy": "Sr 61%, O 31%"}, {"frequency_cm-1": 50, "symmetry": "Eu (⊥ c)", "relative_intensity": 16, "raman_active": false, "kinetic_energy": "Sr 79%, O 19%"}, {"frequency_cm-1": 83, "symmetry": "B2u", "relative_intensity": null, "raman_active": false, "kinetic_energy": "O 100%"}, {"frequency_cm-1": 149, "symmetry": "Eg", "relative_intensity": null, "raman_active": true, "kinetic_energy": "Sc 54%, O 46%"}, {"frequency_cm-1": 163, "symmetry": "Eu (⊥ c)", "relative_intensity": 8, "raman_active": false, "kinetic_energy": "Sr 54%, O 38%"}, {"frequency_cm-1": 195, "symmetry": "A2u (∥ c)", "relative_intensity": 4, "raman_active": false, "kinetic_energy": "Sr 81%"}, {"frequency_cm-1": 222, "symmetry": "Eu (⊥ c)", "relative_intensity": 5, "raman_active": false, "kinetic_energy": "O 76%"}, {"frequency_cm-1": 226, "symmetry": "B1g", "relative_intensity": null, "raman_active": true, "kinetic_energy": "O 100%"}, {"frequency_cm-1": 282, "symmetry": "A1g", "relative_intensity": null, "raman_active": true, "kinetic_energy": "O 55%, Sc 45%"}, {"frequency_cm-1": 304, "symmetry": "Eu (⊥ c)", "relative_intensity": 100, "raman_active": false, "kinetic_energy": "O 52%, Sc 46%"}, {"frequency_cm-1": 305, "symmetry": "Eg", "relative_intensity": null, "raman_active": true, "kinetic_energy": "O 62%, Sc 38%"}, {"frequency_cm-1": 323, "symmetry": "A2u (∥ c)", "relative_intensity": 26, "raman_active": false, "kinetic_energy": "O 49%, Sc 45%"}, {"frequency_cm-1": 492, "symmetry": "A1g", "relative_intensity": null, "raman_active": true, "kinetic_energy": "Sc 55%, O 45%"}, {"frequency_cm-1": 511, "symmetry": "Eg", "relative_intensity": null, "raman_active": true, "kinetic_energy": "O 91%", "motion": "stretches Sc–O"}, {"frequency_cm-1": 516, "symmetry": "Eu (⊥ c)", "relative_intensity": 87, "raman_active": false, "kinetic_energy": "O 92%", "motion": "stretches Sc–O"}, {"frequency_cm-1": 777, "symmetry": "A2u (∥ c)", "relative_intensity": 28, "raman_active": false, "kinetic_energy": "O 89%", "motion": "stretches Sc–O"}]}}, "ground_state": {"method": "r²SCAN", "program": "dft", "energy_above_hull_meV_per_atom": 89, "magnetic_order": "none"}, "notes_on_the_results": {"notes": ["The second strongest line, at 516 cm⁻¹, is 87% as strong as the strongest, so a small error could make them change places. No line or strength counts as a value, since the structure is unstable.", "The Born charges, as means over directions and each element's atoms, are 2.47 for Sr, 3.73 for Sc and −2.48 for O. A line's dipole needn't follow from the mean Born charges, since their principal values run from 2.83 to 4.18 for Sc and from −3.69 to −1.63 for O.", "An imaginary frequency means that in r²SCAN the crystal would distort along that vibration. Moving the atoms along the vibration at 30i cm⁻¹ would lower the space group to P4mm."]}, "run_times": {"this_property": ["r²SCAN DFPT Γ-point phonons, permittivity and Born charges with their ground state (9 atoms, 128 k-points, further k-points of its own for the field's response): 15 s on 16 vCPUs (AMD EPYC)."]}}